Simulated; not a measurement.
{"formula": "Tl3MnIn3Br8", "space_group": "R-3m", "property": "altermagnetism and spin splitting", "method": {"name": "r²SCAN+U+rVV10 (U = 1.7 eV on Mn)", "program": "dft", "known_error": "Its classing of a given order agreed with a second analysis for all 137 antiferromagnets in our tests, so it is as sure as the calculated order and structure."}, "notes": ["The values leave out spin–orbit coupling.", "The remaining notes are on the crystal's structure and ground state.", "In our tests on five chlorides and bromides, the gap in r²SCAN with a U was up to 1.5 eV too narrow.", "With spin–orbit coupling a gap in r²SCAN+U+rVV10 is usually too narrow, so it needn't be nearer the real one than the gap without.", "r²SCAN+U+rVV10 can choose the wrong magnetic order, or give one to a crystal that really has none."], "caution": "The crystal's structure or ground state is in some doubt; see the notes after the results.", "values": {"is_altermagnet": false, "largest_spin_moment_within_a_sphere_μB": 4.59}, "structure": {"cell": {"a": 9.193, "c": 22.561}, "sites": [["Tl", "9d", 0.5, 0, 0.5], ["Mn", "3a", 0, 0, 0], ["In", "9e", 0.5, 0, 0], ["Br", "6c", 0, 0, 0.251], ["Br", "18h", 0.1405, 0.8595, 0.0696]], "relaxed_in": "r²SCAN+U+rVV10 (U = 1.7 eV on Mn)", "starting_structure": "a calculated one from the Alexandria database"}, "ground_state": {"method": "r²SCAN+U+rVV10", "program": "dft", "energy_above_hull_meV_per_atom": 72, "magnetic_order": "antiferromagnetic"}, "notes_on_the_results": {"notes": ["In the calculated order, spins are opposed in 2/3 of the Mn–Mn pairs at 9.20 Å and in none at 13.01 Å. The real crystal's pattern can be another.", "It isn't an altermagnet, since a translation takes one spin's atoms to the other's, which makes the two spins' bands the same at every k-point. None of the orders that were searched is one.", "The remaining notes are on the crystal's structure and ground state.", "The spins lie 9.2 Å or more apart and hardly couple, so they would be paramagnetic at all but the lowest temperatures.", "The ground state's band edges weren't searched for again with spin–orbit coupling, so its gap with that may be too wide."]}}